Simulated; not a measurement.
{"formula": "Ag4Mn3Te8", "space_group": "R-3m", "property": "electric field gradients and quadrupole couplings", "method": {"name": "r²SCAN+rVV10", "program": "dft", "known_error": "In our tests on 74 crystals, none a known magnet or with a U, 83 quadrupole couplings lay typically 10% from the measured ones, but small ones can be far off, and in four salts with nearly degenerate d orbitals Fe's Mössbauer splittings were mostly 1.6 to 3 times too large."}, "notes": ["The gradients are for atoms at rest. Vzz is the tensor's principal value of largest size. A coupling is the size of eQVzz/h, for the isotope's tabulated quadrupole moment Q (Stone, IAEA, INDC(NDS)-0833, 2021). A site's number counts its element's sites in the structure's order.", "Spin–orbit coupling is left out, which can move the gradients at and beside Te. In our tests it moved some heavy elements' by next to nothing, and Bi's in Bi₂Se₃ by over half.", "The gradients are those of the magnetic state, whose order, uneven filling of the orbitals or slight distortion can give a site a gradient or an asymmetry that the structure's symmetry forbids. Where it makes a site's atoms differ, the largest is given. An NQR line leaves out the hyperfine field of that order, which would split it.", "The remaining notes are on the crystal's structure and ground state.", "r²SCAN+rVV10 can give a metal moments that are too large, or that the real one lacks, and can choose the wrong order."], "caution": "Some of these results are doubtful; see the notes after them.", "structure": {"cell": {"a": 8.108, "c": 20.969}, "sites": [["Ag", "3a", 0, 0, 0], ["Ag", "3b", 0, 0, 0.5], ["Ag", "6c", 0, 0, 0.3648], ["Mn", "9d", 0.5, 0, 0.5], ["Te", "6c", 0, 0, 0.2371], ["Te", "18h", 0.1545, 0.8455, 0.0902]], "relaxed_in": "r²SCAN+rVV10", "starting_structure": "a calculated one from the Alexandria database"}, "values": {"sites": {"Ag1": {"Vzz_1e21_V_per_m2": -0.63, "asymmetry": 0.0}, "Ag2": {"Vzz_1e21_V_per_m2": -2.96, "asymmetry": 0.0}, "Ag3": {"Vzz_1e21_V_per_m2": -4.88, "asymmetry": 0.0}, "Mn": {"Vzz_1e21_V_per_m2": 0.36, "asymmetry": 0.82, "Vzz_axis": "at right angles to c", "isotope": "55Mn", "quadrupole_coupling_size_MHz": 2.85, "highest_NQR_line_MHz": 0.775}, "Te1": {"Vzz_1e21_V_per_m2": 1.26, "asymmetry": 0.0}, "Te2": {"Vzz_1e21_V_per_m2": 14.5, "asymmetry": 0.08}}}, "ground_state": {"method": "r²SCAN+rVV10", "program": "dft", "energy_above_hull_meV_per_atom": 45, "magnetic_order": "ferromagnetic"}, "notes_on_the_results": {"notes": ["At Mn, a coarser mesh of k-points changes the gradient by 15%.", "By Löwdin's projections, Mn's d orbitals hold 5.44 electrons, and dxy + dx²−y² − (dxz + dyz)/2 − dz² is +0.01, with z along the axis of Vzz. These counts move charge from anions to cations, so they compare only between sites with like neighbours, and to about 0.03 electron. A positive imbalance makes Vzz more positive, but uneven p orbitals, which aren't counted, often outweigh it.", "At Ag1, Ag2, Ag3, Te1 and Te2, a coarser mesh of k-points may change the gradient by up to a quarter, or by 0.04 × 10²¹ V/m² where it is small.", "Where the asymmetry is near 1, Vzz's sign and axis say little."]}, "run_times": {"this_property": ["r²SCAN+rVV10 single point with electric field gradients, 2 runs (15 atoms, spin-polarised): 1.8 min (6×6×6 k-mesh) and 3.3 min (8×8×8 k-mesh) on 16 vCPUs (Intel Xeon).", "r²SCAN+rVV10 single point (15 atoms, 6×6×6 k-mesh, spin-polarised): 80 s on 16 vCPUs (Intel Xeon).", "Together these used 1.7 vCPU-hours."]}}